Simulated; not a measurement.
{"formula": "La3ScIn2", "space_group": "Cmmm", "property": "Bader charges", "method": {"name": "r²SCAN, with Bader's analysis of the density", "program": "our DFT code", "known_error": "In our tests on over 100 crystals, our DFT code's and VASP's mean charges of an element differed by 0.01 e in the median, and by about 0.3 e at most, in perchlorates, where our DFT code's match a calculation with all the electrons."}, "notes": ["Sites are numbered by element in the order of the structure's list, and are given only where an element's atoms differ by 0.05 e or more.", "A Bader charge is not an oxidation state: in a salt it's usually smaller, and in an alloy it also counts how the atoms share the space.", "Our own script averages the atoms' charges, and gives any maximum of the density on a bond between two like atoms of a non-metal or metalloid to those atoms.", "Electrons between the atoms, as in an electride, count as an atom's unless the density has a maximum there."], "caution": "The crystal's structure or ground state is in some doubt; see the notes after the results.", "structure": {"cell": {"a": 5.04, "b": 15.984, "c": 4.58}, "sites": [["La", "2a", 0, 0, 0], ["La", "4i", 0, 0.3199, 0], ["Sc", "2c", 0.5, 0, 0.5], ["In", "4j", 0, 0.1462, 0.5]], "relaxed_in": "r²SCAN", "starting_structure": "a calculated one from the Alexandria database"}, "values": {"mean_charges_e": {"La": 0.92, "Sc": 0.62, "In": -1.69}, "charges_of_unlike_sites_e": {"La1": 0.78, "La2": 0.99}, "mean_basin_volumes_Å3": {"La": 27.8, "Sc": 22.1, "In": 39.5}}, "ground_state": {"method": "r²SCAN", "program": "our DFT code", "energy_above_hull_meV_per_atom": 71, "magnetic_order": "antiferromagnetic"}, "notes_on_the_results": {"notes": ["The remaining notes are on the crystal's structure and ground state.", "DFT often gives a metal weak moments that the real one lacks, so this one's may not be real."]}, "run_times": {"this_property": ["Our DFT code, r²SCAN single point with Bader charges (12 atoms, 240 k-points, spin-polarised): 50 s on 16 vCPUs (AMD EPYC)."]}}